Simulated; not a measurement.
{"formula": "Bi2S6O21", "space_group": "P-1", "property": "point defect", "of": {"defect": "Pb on Bi's site", "site": ["Bi", "2i", 0.0906, 0.0944, 0.2668]}, "method": {"name": "HSE06 supercell at one k-point, with the atoms held where r²SCAN+rVV10 left them after a search in PBEsol, and corrected for its size", "program": "VASP 6.6.1, with our DFT code for the band gap and the permittivities, and pydefect 0.10.1 for the correction"}, "notes": ["Only the nearest neighbours are listed, so longer bonds may be left out.", "In such a compound of Bi, HSE06's gap may be too wide as well as too narrow, and the levels' depths err with it.", "The remaining notes are on the crystal's structure and ground state.", "A crystal with this formula and space group has been made, but this one began from another, predicted structure, and needn't have the same arrangement of atoms.", "Without spin–orbit coupling, a wide gap in r²SCAN+rVV10 of an oxide of Bi is typically within about 10% of the measured edge of absorption.", "With spin–orbit coupling a gap in r²SCAN+rVV10 is usually too narrow, so it needn't be nearer the real one than the gap without."], "caution": "Some of these results are doubtful; see the notes after them.", "structure": {"cell": {"a": 6.54, "b": 10.185, "c": 11.474, "alpha": 91.13, "beta": 97.35, "gamma": 94.39}, "sites": [["Bi", "2i", 0.0906, 0.0944, 0.2668], ["Bi", "2i", 0.3416, 0.4136, 0.7239], ["S", "2i", 0.0838, 0.8098, 0.4493], ["S", "2i", 0.1296, 0.446, 0.2349], ["S", "2i", 0.1658, 0.1698, 0.9296], ["S", "2i", 0.2218, 0.6736, 0.9089], ["S", "2i", 0.4247, 0.0672, 0.7746], ["S", "2i", 0.4673, 0.702, 0.5419], ["O", "2i", 0.0169, 0.5118, 0.6894], ["O", "2i", -0.0118, 0.0975, 0.8615], ["O", "2i", 0.0052, 0.4216, 0.1068], ["O", "2i", 0.029, 0.7978, 0.5672], ["O", "2i", 0.0706, 0.2474, 0.6423], ["O", "2i", 0.166, 0.9414, 0.4234], ["O", "2i", 0.1878, 0.7776, 0.8245], ["O", "2i", 0.1698, 0.165, 0.0545], ["O", "2i", 0.2127, 0.3225, 0.2698], ["O", "2i", 0.2107, 0.302, 0.8885], ["O", "2i", 0.2477, 0.7121, 0.0296], ["O", "2i", 0.2681, 0.7153, 0.4406], ["O", "2i", 0.2396, 0.0076, 0.7032], ["O", "2i", 0.2905, 0.5474, 0.2191], ["O", "2i", 0.3686, 0.5831, 0.8756], ["O", "2i", 0.381, 0.6272, 0.6325], ["O", "2i", 0.4115, 0.0191, 0.2044], ["O", "2i", 0.364, 0.0869, 0.9072], ["O", "2i", 0.4058, 0.3741, 0.5253], ["O", "2i", 0.4472, 0.1668, 0.4233], ["O", "2i", 0.5107, 0.803, 0.2637]], "relaxed_in": "r²SCAN+rVV10", "starting_structure": "a calculated one from the Alexandria database"}, "values": {"host_band_gap_eV": 6.02, "stable_charges": null, "transition_levels": [{"charges": "0/-1", "above_valence_band_eV": null, "below_conduction_band_eV": null}]}, "ground_state": {"method": "r²SCAN+rVV10", "program": "our DFT code", "energy_above_hull_meV_per_atom": 0, "magnetic_order": "none"}, "notes_on_the_results": {"notes": ["Charges from +1 to −1 were calculated, in a supercell of 116 atoms whose images lie 11.7 Å apart. There, at one mean-value k-point, away from Γ, VASP relaxed ten defect structures with PBEsol, and then, with r²SCAN+rVV10, the best at each charge that the defect held. A relaxation stops, often at its first step in the second functional, once it is predicted to gain under 4 meV more in the first or 8 meV in the second, and that gain is counted. One that runs out of steps may have up to 50 meV left. The size correction (after Kumagai and Oba) uses a static permittivity of 10.0 to 16.1 by axis. Of two sites it is on the one that is lowest at a charge of −1, by 0.04 eV in PBEsol. Its other charges were started only there, and on another site its levels may differ.", "VASP then ran HSE06 on three of the defect's structures and on the perfect cell, with the atoms held. Those are the states that were stable in r²SCAN or might become so, and the hybrid hasn't tested any other charge. The valence-band top is the perfect cell's highest level, moved by r²SCAN's step from its k-point to the true top, and the gap of 6.0 eV is HSE06's by our DFT code. These values leave out spin–orbit coupling, which narrows the ground state's gap by 1.12 eV.", "The study in r²SCAN has these doubts. A hole traps itself beside it by 1.42 eV, and in the perfect crystal by 1.32 eV, so the defect hardly binds it, and the energy and levels at a charge of 0 aren't counted. The hybrid ran only on its structures, so a level beside a charge of 0 isn't settled here either.", "As the Fermi level rises through the gap, the defect's charge seems to go from 0 to −1. (0/−1) isn't settled, and came out 0.85 eV above the valence-band top and 5.17 eV below the conduction-band bottom. No positive state was found to be stable in the gap (but no starting structure put a second hole into the first one's distortion).", "Counting from the valence-band top, the study from r²SCAN+rVV10's energies, in the same gap, has (0/−1) at 1.42 eV. That study's energy at a charge of 0 isn't plain r²SCAN's, whose self-interaction tends to spread a carrier. The trapped hole's energy is taken from its orbital, as calculated in the same structure without that carrier. Not all of that study's levels are settled.", "At a charge of −1, it has 9 O at 2.49 to 2.84 Å, where Bi had 9 O at 2.39 to 2.80 Å. At a charge of 0, with one unpaired electron and 33% of the atoms' spin on one Pb, it has 9 O at 2.42 to 2.82 Å, where Bi had 9 O at 2.39 to 2.80 Å.", "With self-interaction taken out, the study in r²SCAN traps a hole 1.42 eV from the valence-band top, at a charge of 0. Methods can differ by half an eV or more on such a carrier, even on one structure.", "Spin–orbit coupling is left out, and could move a level in the 6p shell of Pb by half an eV or more, though hardly one in its 6s shell. At a charge of +1, r²SCAN+rVV10's own state would be stable. It is left out, since this method can't put a further hole's energy on the same footing as the trapped first one's, so the defect may well turn positive.", "The remaining notes are on the crystal's structure and ground state.", "The crystal's relaxation moved far from the starting structure.", "The crystal's strongest bonds, judged by their lengths, formed layers before its relaxation, and now form a three-dimensional network.", "The ground state's band edges weren't searched for again with spin–orbit coupling, so its gap with that may be too wide."], "on_the_method": {"known_error": "Only two deep acceptors' levels were checked, which were 0.06 and 0.13 eV deeper than measured."}}, "run_times": {"this_property": ["Our DFT code, r²SCAN single point, 2 runs (58 atoms): 14 s (16 k-points) and 39 s (60 k-points) on 16 vCPUs (AMD EPYC).", "Our DFT code, r²SCAN single point with band energies, 2 runs (58 atoms, 16 k-points): 20 s (bands at 14 k-points) and 51 s (bands at 63 k-points) on 16 vCPUs (AMD EPYC).", "Our DFT code, HSE06 single point with band energies (58 atoms, 8 k-points, bands at 1 k-point): 5.6 min on 32 vCPUs (AMD EPYC).", "Our DFT code, r²SCAN single point with band energies (58 atoms, 32 k-points, bands at 4 k-points): 27 s on 16 vCPUs (AMD EPYC).", "Our DFT code, r²SCAN DFPT Γ-point phonons, permittivity and Born charges with their ground state (58 atoms, 16 k-points, further k-points of its own for the field's response): 5.2 min on 16 vCPUs (AMD EPYC).", "pydefect, finite-size charge corrections, 19 runs: 3 to 9 s each on 4 vCPUs (AMD EPYC), summing to 95 s.", "Its runs, timed or not, include those on the perfect crystal, and the semilocal search for the defect's structures."]}}